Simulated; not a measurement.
{"kind": "a ferroelectric domain wall in a random alloy", "material": "Al₀.₇₅₀Sc₀.₂₅₀N", "phase": "wurtzite (P6₃mc), whose non-polar parent has flat hexagonal layers. That phase is assumed, and needn't be the stable one, nor switch in practice", "condition": "on its own relaxed lattice", "wall": "180° wall on (21-30), an IDB* with a kink every 2½ cells, whose step moves those kinks", "method": "Plane-wave PAW DFT at 0 K, with no applied field and no zero-point energy, in the DFT code, whose builds are named with the runs below. The main method is r²SCAN+rVV10, on whose forces the structures were relaxed. The periodic cell has 216 sites and two walls, and is 28 Å long. It holds one random arrangement (number 1), with the guests spread evenly over the planes, and its lattice is the single domain's, relaxed in the host's shape. The wall's energy is the mean of four walls, from two cells in which the domains have changed places, so that the alloy's local preference for either domain cancels. One wall was then put at four places, 1.1 Å apart, which climbing elastic bands join. The learned potential PET-MAD proposed starts and steps. It relaxed 6 shaken copies of each single domain, 11 of each place of the wall and several starting paths for each band, and DFT tried the lowest. A copy of a single domain in which a row had reversed wasn't counted, though in a rich alloy one can be lower. The values in r²SCAN, PBEsol, LDA and HSE06 are single points on the main method's structures, stretched as each one's lattice of the pure host is, which tend to agree better than separate relaxations would. In a rich alloy the pure host's stretch leaves the other methods under stress. The DFT code's energies are on a shifted 2×2×1 k-mesh, at a cutoff of 540 eV (510 in HSE06). Its search for lower electronic states was on for each of those points, which were closed shells, without spin. Each step reverses only two columns, so its barrier goes by the few cations in those, and no mean is given.", "numerical_checks": "One arrangement in a small cell is only a sample. Along one series of AlScN the wall's energy strayed from a smooth trend by up to about 20%. Barriers hold only for the cell that is named, since in AlN eight lone defects' effects on one changed by 100% of their mean size, on average, in a cell of twice the area.", "series": ["The 180° wall on (21-30), an IDB* with a kink every 2½ cells, whose step moves those kinks, in AlN alloyed with Sc, in arrangement 1, changing the share of its Al that is replaced", "The 180° wall on (21-30), an IDB* with a kink every 2½ cells, whose step moves those kinks, in AlN with about 25% of its Al replaced, in arrangement 1, changing the guests"], "lab_check": "No measured barrier or binding energy was found, nor any directly measured wall energy, so those are unchecked. The main method met five of six marks on walls' structure and gap, which were set beforehand. At GaN's (10-10) wall one domain's Ga layers lie 7.5 pm along c from the other's N layers, against a measured 8 ± 1 (7% less), and the wall expands by 4.7 pm, against 0 ± 4, which is the miss (1.7% of the planes' spacing; Labat et al., doi:10.1021/acsnano.5b03857). That plane is lower than (11-20), as is seen. The gap there is unchanged within 0.4%, where luminescence suggests a fall of 0.55% (arXiv:1607.04036). That met its mark only barely, so small changes of a gap shouldn't be trusted. In GaN with 31% Sc, the steps between facing columns are 2% larger for the metals, and 15% smaller for N, than those imaged in a film that its authors modelled at that share (arXiv:2312.08645).", "wall_energy_mJ_per_m2": {"r²SCAN+rVV10": 238, "r²SCAN": 227, "PBEsol": 223, "LDA": 235, "HSE06": 225}, "agreement": "The methods agree on the sign of the wall's energy, and span 6% of the largest value.", "frame": "The wall lies in the xy plane, with the domain A above it and B below, and a step moves it upwards, so that B grows. From the non-polar parent, A's cations are shifted against its anions towards +x, and B's towards −x, and at a 90° wall both towards +z as well. A row is a line of atoms along x.", "steps": [{"band": 1, "cations_in_the_rows_that_reverse": {"Al": 3, "Sc": 1}, "barrier_upwards_and_downwards_eV": {"r²SCAN+rVV10": [0.727, 0.564], "r²SCAN": [0.735, 0.574], "PBEsol": [0.674, 0.533], "LDA": [0.693, 0.552], "HSE06": [0.726, 0.562]}}, {"band": 2, "cations_in_the_rows_that_reverse": {"Al": 3, "Sc": 1}, "barrier_upwards_and_downwards_eV": {"r²SCAN+rVV10": [0.519, 0.917], "r²SCAN": [0.533, 0.925], "PBEsol": [0.482, 0.828], "LDA": [0.492, 0.852], "HSE06": [0.519, 0.911]}}, {"band": 3, "cations_in_the_rows_that_reverse": {"Al": 3, "Sc": 1}, "barrier_upwards_and_downwards_eV": {"r²SCAN+rVV10": [0.681, 0.704], "r²SCAN": [0.674, 0.7], "PBEsol": [0.606, 0.62], "LDA": [0.635, 0.647], "HSE06": [0.647, 0.674]}}], "in_r²SCAN+rVV10": {"lattice_Å": {"a": 3.214, "c": 5.028}, "shift_between_the_domains_as_a_share_of_the_pure_host's": 0.955, "wall's_area_in_the_cell_Å2": 85.5, "pure_host's_wall_energy_mJ_per_m2": 292, "bonds_and_charges": {"about": "An ion's neighbours are the counter-ions within 1.27 times the mean of its three shortest bonds.", "in_a_single_domain": {"Al": {"ions_by_number_of_neighbours": {"4": 81}, "shortest_mean_longest_bond_Å": [1.848, 1.906, 1.977], "least_and_most_Bader_charge": [2.49, 2.5]}, "N": {"least_and_most_Bader_charge": [-2.5, -1.98]}, "Sc": {"ions_by_number_of_neighbours": {"4": 27}, "shortest_mean_longest_bond_Å": [2.016, 2.063, 2.121], "least_and_most_Bader_charge": [1.87, 1.9]}}, "within_2.9_Å_of_the_walls": {"Al": {"ions_by_number_of_neighbours": {"4": 36}, "shortest_mean_longest_bond_Å": [1.837, 1.903, 2.012], "least_and_most_Bader_charge": [2.49, 2.5]}, "N": {"least_and_most_Bader_charge": [-2.5, -1.97]}, "Sc": {"ions_by_number_of_neighbours": {"4": 12}, "shortest_mean_longest_bond_Å": [1.985, 2.057, 2.134], "least_and_most_Bader_charge": [1.87, 1.9]}}}}, "gap_on_the_k-mesh,_which_misses_Γ,_in_a_single_domain_and_with_the_walls_eV": {"r²SCAN+rVV10": [4.25, 4.09], "HSE06": [5.18, 4.99]}, "structure_in_r²SCAN+rVV10": {"about": "The atoms within 2.9 Å of the plane where the domains were joined, in Å.", "cell": [[10.055, 0.0, 0.0], [0.0, 8.504, 0.0], [0.075, 3.004, 28.473]], "atoms": ["Al -0.419 2.428 -2.826", "N 2.490 2.398 -2.886", "N 7.718 2.454 -2.856", "Al 2.020 4.176 -2.448", "N 0.122 4.242 -2.466", "Al 7.144 4.253 -2.425", "N 5.270 4.388 -2.354", "Al -0.521 7.895 -1.727", "N 2.708 8.039 -1.805", "Sc 4.761 7.844 -1.810", "N 7.582 7.880 -1.747", "Al 2.055 1.222 -1.480", "N 0.109 1.192 -1.460", "Al 7.147 1.250 -1.506", "N 5.261 1.247 -1.546", "Al -0.413 4.878 -0.748", "N 2.650 4.657 -0.756", "Al 4.573 4.830 -0.676", "N 7.726 4.868 -0.742", "Sc 2.232 6.650 -0.394", "N 0.104 6.664 -0.435", "Al 7.068 6.577 -0.394", "N 5.081 6.559 -0.229", "Al 0.257 1.815 0.336", "N 2.268 1.765 0.373", "Sc 5.130 1.837 0.382", "N 7.231 1.927 0.245", "Al 2.723 3.554 0.763", "N -0.301 3.587 0.687", "Al 7.815 3.625 0.693", "N 4.630 3.743 0.843", "Al 0.215 7.288 1.350", "N 2.126 7.386 1.510", "Al 5.296 7.187 1.532", "N 7.193 7.123 1.372", "Al 2.803 0.578 1.825", "N -0.305 0.564 1.607", "Sc 7.692 0.571 1.708", "N 4.741 0.455 1.912", "Al 0.222 4.221 2.402", "N 2.101 4.062 2.460", "Al 5.328 4.237 2.493", "N 7.233 4.206 2.417", "Sc 2.731 6.010 2.876", "N -0.335 6.019 2.620", "Al 7.805 6.007 2.719"]}, "run_times": ["r²SCAN+rVV10 relaxation of the unit cell, with starts or steps proposed by the learned potential PET-MAD, and its Berry phases (4 atoms): 26 s on 8 vCPUs (AMD EPYC).", "r²SCAN+rVV10 relaxations and elastic bands of a clean wall in the DFT code, with starts or steps proposed by the learned potential PET-MAD (108 atoms): 710 s on 8 vCPUs (AMD EPYC).", "r²SCAN+rVV10 single points, with a search for lower electronic states (108 atoms): 142 s on 8 vCPUs (AMD EPYC).", "r²SCAN+rVV10 relaxations of the alloy's two single domains, in the DFT code, with starts or steps proposed by the learned potential PET-MAD (216 atoms): 362 s on 8 vCPUs (AMD EPYC).", "r²SCAN+rVV10 relaxations of the alloy with the wall at one place, in the DFT code, with starts or steps proposed by the learned potential PET-MAD, 5 runs (216 atoms): 191 to 297 s each on 8 vCPUs (AMD EPYC).", "r²SCAN+rVV10 elastic bands of one step of the wall, in the DFT code, with starts or steps proposed by the learned potential PET-MAD, 3 runs (216 atoms): 1,112 to 1,731 s each on 8 vCPUs (AMD EPYC).", "r²SCAN+rVV10 single points, with a search for lower electronic states (216 atoms): 1,003 s on 16 vCPUs (AMD EPYC).", "r²SCAN relaxation of the unit cell, with starts or steps proposed by the learned potential PET-MAD, and its Berry phases (4 atoms): 22 s on 8 vCPUs (AMD EPYC).", "r²SCAN single points, with a search for lower electronic states (216 atoms): 1,412 s on 16 vCPUs (Intel Xeon).", "PBEsol relaxation of the unit cell, with starts or steps proposed by the learned potential PET-MAD, and its Berry phases (4 atoms): 20 s on 8 vCPUs (AMD EPYC).", "PBEsol single points, with a search for lower electronic states (216 atoms): 356 s on 16 vCPUs (Intel Xeon).", "LDA relaxation of the unit cell, with starts or steps proposed by the learned potential PET-MAD, and its Berry phases (4 atoms): 17 s on 8 vCPUs (AMD EPYC).", "LDA single points, with a search for lower electronic states (216 atoms): 244 s on 16 vCPUs (AMD EPYC).", "HSE06 relaxation of the unit cell, with starts or steps proposed by the learned potential PET-MAD (4 atoms): 19 s on 8 vCPUs (AMD EPYC).", "HSE06 single points, with a search for lower electronic states (216 atoms): 152 s on one H200."]}